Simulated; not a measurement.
{"pair": "Mg–K", "atomic_numbers": [12, 19], "series": ["Short-range repulsion between Mg and another atom", "Short-range repulsion between K and another atom"], "about": "The energy of two neutral atoms as they're pushed together, over that of the separate atoms in the same method. It sets how an ion scatters and slows in plasma etching, sputtering and implantation. Each value is that of the lowest electronic state found with the nuclei at rest. A real collision can be too fast to stay in that state, and can eject electrons, and in a solid the neighbours change the last few eV.", "method": "All-electron calculations in PySCF, spin-unrestricted, with scalar relativity (spin-free X2C), Gaussian nuclei, density fitting and no spin–orbit coupling. The basis is Dyall's uncontracted all-electron triple-zeta one, to which we added even-tempered diffuse functions, and d and f functions in its gaps. It has no counterpoise correction. Of the functionals, r²SCAN is the main one, and only ωB97M-V has a term for dispersion.", "search": "At each distance r²SCAN searched the spins and the numbers of filled σ, π, δ and φ orbitals, in the like double-zeta basis, with real orbitals and the symmetry C2v. It moved one electron at a time, tried the neighbouring distances' configurations and orbitals, and tried opposite spins on the two atoms. The other methods ranked up to twelve of its configurations within 2 eV of its lowest, in that basis. Its own lowest few and each of theirs were then run in the triple-zeta basis, where each method gives its lowest. They all start from r²SCAN's orbitals, so they can miss a state that it puts higher or lacks, as where Hartree–Fock would part the two spins further, or slide into another of the same symmetry. No solution's stability was tested, so one may be a saddle point, and too high. For each free atom, up to eight within 2 eV were run in every method. A d-block atom was also run from every high-spin filling of its s and d orbitals, and of their hybrids. Under about 100 eV, Hartree–Fock then made a like search of its own for the pair, and gives the lower of its two results. MP2 and CCSD(T) weren't run on that search's states.", "correlated_methods": "CCSD(T) is unrestricted MP2 in the triple-zeta basis, plus the difference between CCSD(T) and MP2 in the double-zeta one, without its highest empty orbitals. For the pair it's the lowest over the configurations that are lowest in r²SCAN, ωB97M-V or MP2. A run with an amplitude over 0.6 has broken down, and isn't counted, for the pair or for an atom. CCSD(T) also needs the same Hartree–Fock determinant in both bases. So under 100 eV it isn't given where a jump in the difference between their MP2 correlation energies suggests otherwise, as at about 0.2% of points. MP2 and CCSD(T) correlate all 31 electrons.", "formulas": "ZBL, Kr–C and Molière aren't calculations of this pair. They're the general screened Coulomb formulas that simulators of sputtering and implantation use, with the last two on Firsov's screening length, as in SDTrimSP's manual (Mutzke et al., report IPP 2019-02).", "numerical_checks": "A sample of 89 pairs was searched again, about twice as widely. Atoms with open d shells are the hardest to search, and there is one such atom in 39 of those pairs, and two in 14. Of the sample's 1845 distances, the second search was over 0.05 eV lower at 5 (at worst by 0.08 eV, for Mg–La at 2.2 Å, or 4% of its energy of 2.11 eV), and the first at 4 (at worst by 0.12 eV, for Br–Zr at 2 Å, or 7.1% of its energy of -1.67 eV). At 24 test geometries of 12 pairs, a much finer grid, exact integrals on the same density, and dropping fewer nearly dependent functions each moved r²SCAN's repulsion by at most 0.004 eV, and at most 0.7%.", "lab_check": "This sort of pair hasn't been checked against measurements, which we have only for pairs of noble gases. Pairs of noble gases missed our check against 26 curves of 14 pairs, which were fitted to the scattering of fast beams between 1954 and 1974, and mostly come from one review (Leonas, Sov. Phys. Usp. 15, 266 (1973)). At the middles of those curves, from 0.4 to 78 eV, r²SCAN's closest approach is off by a mean 5.4% (the mark was 5%, the signed mean is +3.7% and the worst 13%), CCSD(T)'s by 5.4% and the ZBL formula's by 9.7%. In its changes between pairs, of a mean 0.61 Å, r²SCAN is off by 21% (the mark was a third), with the right sign in 219 of the 222 over 0.1 Å.", "free_atoms_in_r²SCAN": {"Mg": {"spin": 0, "highest_filled_level_eV": -4.82}, "K": {"spin": 1, "highest_filled_level_eV": -2.59}}, "energies_eV": [{"distance_Å": 0.125, "r²SCAN": 11412.7, "LDA": 11397.5, "PBE0": 11412.0, "ωB97M-V": 11416.2, "Hartree–Fock": 11426.9, "MP2": 11416.2, "CCSD(T)": 11418.0, "ZBL": 10955.4, "Kr–C": 11287.1, "Molière": 10801.2}, {"distance_Å": 0.15, "r²SCAN": 8342.7, "LDA": 8328.3, "PBE0": 8341.9, "ωB97M-V": 8346.1, "Hartree–Fock": 8355.7, "MP2": 8346.3, "CCSD(T)": 8347.7, "ZBL": 7968.5, "Kr–C": 8239.3, "Molière": 7896.3}, {"distance_Å": 0.2, "r²SCAN": 4829.6, "LDA": 4817.3, "PBE0": 4828.5, "ωB97M-V": 4832.0, "Hartree–Fock": 4839.1, "MP2": 4831.6, "CCSD(T)": 4832.5, "ZBL": 4630.8, "Kr–C": 4846.7, "Molière": 4667.8}, {"distance_Å": 0.25, "r²SCAN": 3033.4, "LDA": 3022.5, "PBE0": 3032.3, "ωB97M-V": 3035.2, "Hartree–Fock": 3041.6, "MP2": 3034.4, "CCSD(T)": 3035.4, "ZBL": 2919.9, "Kr–C": 3106.4, "Molière": 3025.0}, {"distance_Å": 0.3, "r²SCAN": 2046.8, "LDA": 2036.5, "PBE0": 2045.8, "ωB97M-V": 2048.2, "Hartree–Fock": 2055.1, "MP2": 2048.0, "CCSD(T)": 2048.8, "ZBL": 1944.3, "Kr–C": 2104.9, "Molière": 2088.0}, {"distance_Å": 0.35, "r²SCAN": 1469.9, "LDA": 1460.5, "PBE0": 1468.9, "ωB97M-V": 1471.1, "Hartree–Fock": 1478.0, "MP2": 1470.9, "CCSD(T)": 1471.9, "ZBL": 1347.5, "Kr–C": 1483.0, "Molière": 1508.2}, {"distance_Å": 0.4, "r²SCAN": 1094.6, "LDA": 1087.3, "PBE0": 1094.4, "ωB97M-V": 1096.0, "Hartree–Fock": 1103.3, "MP2": 1096.3, "CCSD(T)": 1096.9, "ZBL": 963.6, "Kr–C": 1075.8, "Molière": 1126.6}, {"distance_Å": 0.45, "r²SCAN": 801.2, "LDA": 795.4, "PBE0": 800.8, "ωB97M-V": 802.3, "Hartree–Fock": 806.7, "MP2": 802.0, "CCSD(T)": 802.5, "ZBL": 706.7, "Kr–C": 798.5, "Molière": 863.1}, {"distance_Å": 0.5, "r²SCAN": 590.4, "LDA": 585.5, "PBE0": 590.1, "ωB97M-V": 591.5, "Hartree–Fock": 595.0, "MP2": 591.0, "CCSD(T)": 591.4, "ZBL": 529.2, "Kr–C": 603.8, "Molière": 674.0}, {"distance_Å": 0.6, "r²SCAN": 340.7, "LDA": 337.1, "PBE0": 340.7, "ωB97M-V": 341.6, "Hartree–Fock": 344.4, "MP2": 341.3, "CCSD(T)": 341.3, "ZBL": 312.0, "Kr–C": 361.2, "Molière": 428.4}, {"distance_Å": 0.7, "r²SCAN": 213.0, "LDA": 210.1, "PBE0": 213.0, "ωB97M-V": 213.6, "Hartree–Fock": 216.3, "MP2": 213.7, "CCSD(T)": 213.5, "ZBL": 193.6, "Kr–C": 226.6, "Molière": 282.8}, {"distance_Å": 0.8, "r²SCAN": 143.0, "LDA": 140.5, "PBE0": 143.0, "ωB97M-V": 143.5, "Hartree–Fock": 146.1, "MP2": 143.8, "CCSD(T)": 143.5, "ZBL": 124.8, "Kr–C": 147.5, "Molière": 191.5}, {"distance_Å": 0.9, "r²SCAN": 101.1, "LDA": 98.96, "PBE0": 101.1, "ωB97M-V": 101.6, "Hartree–Fock": 104.0, "MP2": 101.9, "CCSD(T)": 101.7, "ZBL": 82.86, "Kr–C": 98.85, "Molière": 132.0}, {"distance_Å": 1.0, "r²SCAN": 72.78, "LDA": 70.92, "PBE0": 72.74, "ωB97M-V": 73.22, "Hartree–Fock": 74.92, "MP2": 73.26, "CCSD(T)": 73.1, "ZBL": 56.32, "Kr–C": 67.83, "Molière": 92.21}, {"distance_Å": 1.1, "r²SCAN": 51.55, "LDA": 50.01, "PBE0": 51.49, "ωB97M-V": 51.95, "Hartree–Fock": 53.49, "MP2": 51.89, "CCSD(T)": 51.81, "ZBL": 39.04, "Kr–C": 47.43, "Molière": 65.11}, {"distance_Å": 1.2, "r²SCAN": 36.09, "LDA": 34.81, "PBE0": 36.09, "ωB97M-V": 36.51, "Hartree–Fock": 37.81, "MP2": 36.4, "CCSD(T)": 36.35, "ZBL": 27.51, "Kr–C": 33.68, "Molière": 46.36}, {"distance_Å": 1.3, "r²SCAN": 25.29, "LDA": 24.26, "PBE0": 25.35, "ωB97M-V": 25.73, "Hartree–Fock": 26.82, "MP2": 25.63, "CCSD(T)": 25.58, "ZBL": 19.68, "Kr–C": 24.21, "Molière": 33.25}, {"distance_Å": 1.4, "r²SCAN": 17.94, "LDA": 17.12, "PBE0": 18.04, "ωB97M-V": 18.39, "Hartree–Fock": 19.31, "MP2": 18.31, "CCSD(T)": 18.25, "ZBL": 14.26, "Kr–C": 17.57, "Molière": 23.99}, {"distance_Å": 1.5, "r²SCAN": 12.98, "LDA": 12.34, "PBE0": 13.11, "ωB97M-V": 13.43, "Hartree–Fock": 14.22, "MP2": 13.38, "CCSD(T)": 13.3, "ZBL": 10.46, "Kr–C": 12.86, "Molière": 17.39}, {"distance_Å": 1.6, "r²SCAN": 9.625, "LDA": 9.124, "PBE0": 9.773, "ωB97M-V": 10.07, "Hartree–Fock": 10.75, "MP2": 10.04, "CCSD(T)": 9.949, "ZBL": 7.76, "Kr–C": 9.481, "Molière": 12.67}, {"distance_Å": 1.8, "r²SCAN": 5.693, "LDA": 5.376, "PBE0": 5.843, "ωB97M-V": 6.116, "Hartree–Fock": 6.646, "MP2": 6.129, "CCSD(T)": 6.018, "ZBL": 4.403, "Kr–C": 5.233, "Molière": 6.799}, {"distance_Å": 2.0, "r²SCAN": 3.621, "LDA": 3.406, "PBE0": 3.75, "ωB97M-V": 4.01, "Hartree–Fock": 4.454, "MP2": 4.033, "CCSD(T)": 3.938, "ZBL": 2.591, "Kr–C": 2.936, "Molière": 3.694}, {"distance_Å": 2.2, "r²SCAN": 2.383, "LDA": 2.222, "PBE0": 2.485, "ωB97M-V": 2.684, "Hartree–Fock": 3.116, "MP2": 2.68, "CCSD(T)": 2.653, "ZBL": 1.573, "Kr–C": 1.668, "Molière": 2.027}, {"distance_Å": 2.4, "r²SCAN": 1.587, "LDA": 1.324, "PBE0": 1.651, "ωB97M-V": 1.733, "Hartree–Fock": 2.191, "MP2": 1.754, "CCSD(T)": 1.725, "ZBL": 0.981, "Kr–C": 0.956, "Molière": 1.122}, {"distance_Å": 2.6, "r²SCAN": 0.987, "LDA": 0.708, "PBE0": 0.981, "ωB97M-V": 1.073, "Hartree–Fock": 1.478, "MP2": 1.11, "CCSD(T)": 1.073, "ZBL": 0.625, "Kr–C": 0.553, "Molière": 0.625}, {"distance_Å": 2.8, "r²SCAN": 0.514, "LDA": 0.299, "PBE0": 0.521, "ωB97M-V": 0.628, "Hartree–Fock": 0.971, "MP2": 0.671, "CCSD(T)": 0.625, "ZBL": 0.405, "Kr–C": 0.321, "Molière": 0.35}, {"distance_Å": 3.0, "r²SCAN": 0.199, "LDA": 0.039, "PBE0": 0.219, "ωB97M-V": 0.338, "Hartree–Fock": 0.62, "MP2": 0.385, "CCSD(T)": 0.33, "ZBL": 0.267, "Kr–C": 0.188, "Molière": 0.197}, {"distance_Å": 3.25, "r²SCAN": -0.035, "LDA": -0.14, "PBE0": -0.002, "ωB97M-V": 0.126, "Hartree–Fock": 0.342, "MP2": 0.174, "CCSD(T)": 0.113, "ZBL": 0.161, "Kr–C": 0.097, "Molière": 0.097}, {"distance_Å": 3.5, "r²SCAN": -0.151, "LDA": -0.218, "PBE0": -0.111, "ωB97M-V": 0.017, "Hartree–Fock": 0.183, "MP2": 0.067, "CCSD(T)": 0.004, "ZBL": 0.098, "Kr–C": 0.05, "Molière": 0.048}], "closest_approach": {"about": "The turning point of a head-on collision with that energy in the centre-of-mass frame, by interpolating each method's energies.", "values": [{"energy_eV": 1, "distance_Å": {"r²SCAN": 2.595, "LDA": 2.495, "PBE0": 2.593, "ωB97M-V": 2.628, "Hartree–Fock": 2.786, "MP2": 2.643, "CCSD(T)": 2.628, "ZBL": 2.392, "Kr–C": 2.384, "Molière": 2.439}, "formulas'_errors_in_%_of_r²SCAN's_distance": {"ZBL": -7.8, "Kr–C": -8.1, "Molière": -6.0}, "of_the_methods_but_Hartree–Fock": {"spread_in_%_of_r²SCAN's_distance": 5.7, "against_ZBL": "all stop the atoms farther apart"}}, {"energy_eV": 3, "distance_Å": {"r²SCAN": 2.089, "LDA": 2.06, "PBE0": 2.107, "ωB97M-V": 2.146, "Hartree–Fock": 2.222, "MP2": 2.145, "CCSD(T)": 2.139, "ZBL": 1.943, "Kr–C": 1.992, "Molière": 2.069}, "formulas'_errors_in_%_of_r²SCAN's_distance": {"ZBL": -6.9, "Kr–C": -4.6, "Molière": -0.9}, "of_the_methods_but_Hartree–Fock": {"spread_in_%_of_r²SCAN's_distance": 4.1, "against_ZBL": "all stop the atoms farther apart"}}, {"energy_eV": 10, "distance_Å": {"r²SCAN": 1.587, "LDA": 1.569, "PBE0": 1.592, "ωB97M-V": 1.603, "Hartree–Fock": 1.628, "MP2": 1.602, "CCSD(T)": 1.598, "ZBL": 1.515, "Kr–C": 1.582, "Molière": 1.676}, "formulas'_errors_in_%_of_r²SCAN's_distance": {"ZBL": -4.5, "Kr–C": -0.3, "Molière": 5.6}, "of_the_methods_but_Hartree–Fock": {"spread_in_%_of_r²SCAN's_distance": 2.1, "against_ZBL": "all stop the atoms farther apart"}}, {"energy_eV": 30, "distance_Å": {"r²SCAN": 1.252, "LDA": 1.241, "PBE0": 1.252, "ωB97M-V": 1.256, "Hartree–Fock": 1.267, "MP2": 1.255, "CCSD(T)": 1.254, "ZBL": 1.175, "Kr–C": 1.235, "Molière": 1.331}, "formulas'_errors_in_%_of_r²SCAN's_distance": {"ZBL": -6.1, "Kr–C": -1.4, "Molière": 6.4}, "of_the_methods_but_Hartree–Fock": {"spread_in_%_of_r²SCAN's_distance": 1.2, "against_ZBL": "all stop the atoms farther apart"}}, {"energy_eV": 100, "distance_Å": {"r²SCAN": 0.903, "LDA": 0.897, "PBE0": 0.903, "ωB97M-V": 0.905, "Hartree–Fock": 0.912, "MP2": 0.906, "CCSD(T)": 0.905, "ZBL": 0.853, "Kr–C": 0.897, "Molière": 0.977}, "formulas'_errors_in_%_of_r²SCAN's_distance": {"ZBL": -5.5, "Kr–C": -0.7, "Molière": 8.2}, "of_the_methods_but_Hartree–Fock": {"spread_in_%_of_r²SCAN's_distance": 1.0, "against_ZBL": "all stop the atoms farther apart"}}, {"energy_eV": 300, "distance_Å": {"r²SCAN": 0.626, "LDA": 0.623, "PBE0": 0.626, "ωB97M-V": 0.626, "Hartree–Fock": 0.628, "MP2": 0.626, "CCSD(T)": 0.626, "ZBL": 0.608, "Kr–C": 0.639, "Molière": 0.685}, "formulas'_errors_in_%_of_r²SCAN's_distance": {"ZBL": -2.8, "Kr–C": 2.1, "Molière": 9.6}, "of_the_methods_but_Hartree–Fock": {"spread_in_%_of_r²SCAN's_distance": 0.5, "against_ZBL": "all stop the atoms farther apart"}}, {"energy_eV": 1000, "distance_Å": {"r²SCAN": 0.4147, "LDA": 0.4136, "PBE0": 0.4146, "ωB97M-V": 0.4149, "Hartree–Fock": 0.4159, "MP2": 0.4149, "CCSD(T)": 0.415, "ZBL": 0.3943, "Kr–C": 0.4119, "Molière": 0.4219}, "formulas'_errors_in_%_of_r²SCAN's_distance": {"ZBL": -4.9, "Kr–C": -0.7, "Molière": 1.7}, "of_the_methods_but_Hartree–Fock": {"spread_in_%_of_r²SCAN's_distance": 0.3, "against_ZBL": "all stop the atoms farther apart"}}, {"energy_eV": 3000, "distance_Å": {"r²SCAN": 0.2513, "LDA": 0.2509, "PBE0": 0.2513, "ωB97M-V": 0.2514, "Hartree–Fock": 0.2516, "MP2": 0.2513, "CCSD(T)": 0.2514, "ZBL": 0.2469, "Kr–C": 0.2542, "Molière": 0.251}, "formulas'_errors_in_%_of_r²SCAN's_distance": {"ZBL": -1.8, "Kr–C": 1.2, "Molière": -0.1}, "of_the_methods_but_Hartree–Fock": {"spread_in_%_of_r²SCAN's_distance": 0.2, "against_ZBL": "all stop the atoms farther apart"}}]}, "momentum_transfer_cross_section": {"about": "The classical scattering integral of 1 − cos θ over the impact area, at that energy in the centre-of-mass frame, by our own quadrature. A calculated curve counts only where it's positive, so the pair's attraction is left out. The nuclear stopping is the energy that the moving atom loses to one at rest, integrated over the impact area, and so is that area times half its loss in a head-on collision. It's for the elements' mean masses, and leaves out electronic stopping.", "values": [{"energy_eV": 100, "area_Å²": {"r²SCAN": 3.22, "LDA": 3.17, "PBE0": 3.22, "ωB97M-V": 3.23, "Hartree–Fock": 3.27, "MP2": 3.23, "CCSD(T)": 3.23, "ZBL": 2.81, "Kr–C": 3.11, "Molière": 3.69}, "formulas'_errors_in_%_of_r²SCAN's_area": {"ZBL": -12.7, "Kr–C": -3.3, "Molière": 14.4}, "nuclear_stopping": {"Mg on K": {"energy_in_the_laboratory_eV": 162, "eV_Å²": {"r²SCAN": 247.0, "ZBL": 216.0}}, "K on Mg": {"energy_in_the_laboratory_eV": 261, "eV_Å²": {"r²SCAN": 397.0, "ZBL": 347.0}}}}, {"energy_eV": 300, "area_Å²": {"r²SCAN": 1.61, "LDA": 1.59, "PBE0": 1.61, "ωB97M-V": 1.61, "Hartree–Fock": 1.62, "MP2": 1.61, "CCSD(T)": 1.61, "ZBL": 1.49, "Kr–C": 1.64, "Molière": 1.93}, "formulas'_errors_in_%_of_r²SCAN's_area": {"ZBL": -7.4, "Kr–C": 2.4, "Molière": 20.4}, "nuclear_stopping": {"Mg on K": {"energy_in_the_laboratory_eV": 486, "eV_Å²": {"r²SCAN": 369.0, "ZBL": 342.0}}, "K on Mg": {"energy_in_the_laboratory_eV": 783, "eV_Å²": {"r²SCAN": 594.0, "ZBL": 550.0}}}}, {"energy_eV": 1000, "area_Å²": {"r²SCAN": 0.716, "LDA": 0.712, "PBE0": 0.716, "ωB97M-V": 0.717, "Hartree–Fock": 0.72, "MP2": 0.717, "CCSD(T)": 0.717, "ZBL": 0.662, "Kr–C": 0.728, "Molière": 0.8}, "formulas'_errors_in_%_of_r²SCAN's_area": {"ZBL": -7.6, "Kr–C": 1.6, "Molière": 11.7}, "nuclear_stopping": {"Mg on K": {"energy_in_the_laboratory_eV": 1622, "eV_Å²": {"r²SCAN": 549.0, "ZBL": 507.0}}, "K on Mg": {"energy_in_the_laboratory_eV": 2609, "eV_Å²": {"r²SCAN": 883.0, "ZBL": 816.0}}}}, {"energy_eV": 3000, "area_Å²": {"r²SCAN": 0.297, "LDA": 0.295, "PBE0": 0.296, "ωB97M-V": 0.297, "Hartree–Fock": 0.298, "MP2": 0.297, "CCSD(T)": 0.297, "ZBL": 0.279, "Kr–C": 0.301, "Molière": 0.305}, "formulas'_errors_in_%_of_r²SCAN's_area": {"ZBL": -5.8, "Kr–C": 1.5, "Molière": 2.8}, "nuclear_stopping": {"Mg on K": {"energy_in_the_laboratory_eV": 4865, "eV_Å²": {"r²SCAN": 682.0, "ZBL": 643.0}}, "K on Mg": {"energy_in_the_laboratory_eV": 7826, "eV_Å²": {"r²SCAN": 1100.0, "ZBL": 1030.0}}}}]}, "electronic_states": {"about": "In r²SCAN. The screening is the energy as a share of the bare nuclei's repulsion. The spin is the excess of electrons with one spin over those with the other, or 2S. Where S² is well over S(S + 1), the determinant mixes several spin states, and its spin needn't be the true ground state's. Other methods' spins are given where their lowest configuration's differs. A dipole is positive if the second atom's end is. The next configuration's energy is over the lowest's, and is given only where one that was run lies within 1 eV. It has to differ in its numbers of σ, π, δ or φ electrons, or of doubly filled orbitals.", "values": [{"distance_Å": 0.125, "screening": 0.435, "electrons": "15 σ, 12 π, 4 δ", "spin": 1, "S²": 0.75, "highest_filled_level_eV": -3.05, "dipole_D": -1.85, "starts_tried": 5}, {"distance_Å": 0.15, "screening": 0.381, "electrons": "15 σ, 12 π, 4 δ", "spin": 1, "S²": 0.75, "highest_filled_level_eV": -2.84, "dipole_D": -2.48, "starts_tried": 6}, {"distance_Å": 0.2, "screening": 0.294, "electrons": "15 σ, 12 π, 4 δ", "spin": 1, "S²": 0.75, "highest_filled_level_eV": -2.29, "dipole_D": -2.08, "starts_tried": 6}, {"distance_Å": 0.25, "screening": 0.231, "electrons": "15 σ, 12 π, 4 δ", "spin": 1, "S²": 0.75, "highest_filled_level_eV": -4.92, "dipole_D": 2.74, "starts_tried": 5}, {"distance_Å": 0.3, "screening": 0.187, "electrons": "15 σ, 12 π, 4 δ", "spin": 1, "S²": 0.75, "highest_filled_level_eV": -5.69, "dipole_D": 0.88, "starts_tried": 7}, {"distance_Å": 0.35, "screening": 0.157, "electrons": "15 σ, 12 π, 4 δ", "spin": 1, "S²": 0.75, "highest_filled_level_eV": -5.82, "dipole_D": -0.45, "starts_tried": 9}, {"distance_Å": 0.4, "screening": 0.133, "electrons": "16 σ, 12 π, 3 δ", "spin": 1, "S²": 0.76, "highest_filled_level_eV": -5.81, "dipole_D": 0.75, "starts_tried": 9}, {"distance_Å": 0.45, "screening": 0.11, "electrons": "17 σ, 12 π, 2 δ", "spin": 3, "S²": 3.76, "highest_filled_level_eV": -5.31, "dipole_D": 0.15, "starts_tried": 16}, {"distance_Å": 0.5, "screening": 0.0899, "electrons": "17 σ, 12 π, 2 δ", "spin": 3, "S²": 3.75, "highest_filled_level_eV": -4.64, "dipole_D": -0.42, "starts_tried": 18}, {"distance_Å": 0.6, "screening": 0.0623, "electrons": "17 σ, 12 π, 2 δ", "spin": 3, "S²": 3.75, "highest_filled_level_eV": -3.11, "dipole_D": -0.23, "spin_in_other_methods": {"ωB97M-V": 1, "Hartree–Fock": 1, "MP2": 1, "CCSD(T)": 1}, "next_configuration_eV": 0.16, "starts_tried": 19}, {"distance_Å": 0.7, "screening": 0.0454, "electrons": "18 σ, 12 π, 1 δ", "spin": 1, "S²": 0.76, "highest_filled_level_eV": -4.07, "dipole_D": 3.24, "next_configuration_eV": 0.69, "starts_tried": 14}, {"distance_Å": 0.8, "screening": 0.0348, "electrons": "18 σ, 12 π, 1 δ", "spin": 1, "S²": 0.76, "highest_filled_level_eV": -3.55, "dipole_D": 3.41, "next_configuration_eV": 0.86, "starts_tried": 15}, {"distance_Å": 0.9, "screening": 0.0277, "electrons": "18 σ, 12 π, 1 δ", "spin": 1, "S²": 0.77, "highest_filled_level_eV": -2.7, "dipole_D": 3.28, "next_configuration_eV": 0.59, "starts_tried": 17}, {"distance_Å": 1.0, "screening": 0.0222, "electrons": "18 σ, 12 π, 1 δ", "spin": 1, "S²": 0.78, "highest_filled_level_eV": -2.02, "dipole_D": 3.12, "next_configuration_eV": 0.03, "starts_tried": 18}, {"distance_Å": 1.1, "screening": 0.0173, "electrons": "18 σ, 13 π", "spin": 1, "S²": 0.82, "highest_filled_level_eV": -2.54, "dipole_D": 4.97, "next_configuration_eV": 0.33, "starts_tried": 19}, {"distance_Å": 1.2, "screening": 0.0132, "electrons": "18 σ, 13 π", "spin": 1, "S²": 0.8, "highest_filled_level_eV": -2.43, "dipole_D": 5.24, "next_configuration_eV": 0.37, "starts_tried": 19}, {"distance_Å": 1.3, "screening": 0.01, "electrons": "18 σ, 13 π", "spin": 1, "S²": 0.79, "highest_filled_level_eV": -2.41, "dipole_D": 5.41, "next_configuration_eV": 0.39, "starts_tried": 16}, {"distance_Å": 1.4, "screening": 0.00765, "electrons": "18 σ, 13 π", "spin": 1, "S²": 0.79, "highest_filled_level_eV": -2.43, "dipole_D": 5.57, "next_configuration_eV": 0.42, "starts_tried": 14}, {"distance_Å": 1.5, "screening": 0.00593, "electrons": "18 σ, 13 π", "spin": 1, "S²": 0.79, "highest_filled_level_eV": -2.46, "dipole_D": 5.72, "next_configuration_eV": 0.45, "starts_tried": 14}, {"distance_Å": 1.6, "screening": 0.00469, "electrons": "18 σ, 13 π", "spin": 1, "S²": 0.79, "highest_filled_level_eV": -2.48, "dipole_D": 5.87, "next_configuration_eV": 0.46, "starts_tried": 14}, {"distance_Å": 1.8, "screening": 0.00312, "electrons": "18 σ, 13 π", "spin": 1, "S²": 0.79, "highest_filled_level_eV": -2.45, "dipole_D": 6.11, "next_configuration_eV": 0.42, "starts_tried": 14}, {"distance_Å": 2.0, "screening": 0.00221, "electrons": "18 σ, 13 π", "spin": 1, "S²": 0.79, "highest_filled_level_eV": -2.35, "dipole_D": 6.22, "next_configuration_eV": 0.33, "starts_tried": 14}, {"distance_Å": 2.2, "screening": 0.0016, "electrons": "18 σ, 13 π", "spin": 1, "S²": 0.78, "highest_filled_level_eV": -2.23, "dipole_D": 6.26, "next_configuration_eV": 0.21, "starts_tried": 14}, {"distance_Å": 2.4, "screening": 0.00116, "electrons": "18 σ, 13 π", "spin": 1, "S²": 0.78, "highest_filled_level_eV": -2.11, "dipole_D": 6.31, "next_configuration_eV": 0.07, "starts_tried": 14}, {"distance_Å": 2.6, "screening": 0.000781, "electrons": "19 σ, 12 π", "spin": 1, "S²": 0.77, "highest_filled_level_eV": -2.5, "dipole_D": 0.71, "next_configuration_eV": 0.08, "starts_tried": 14}, {"distance_Å": 2.8, "screening": 0.000438, "electrons": "19 σ, 12 π", "spin": 1, "S²": 0.77, "highest_filled_level_eV": -2.5, "dipole_D": 1.26, "next_configuration_eV": 0.24, "starts_tried": 15}, {"distance_Å": 3.0, "screening": 0.000181, "electrons": "19 σ, 12 π", "spin": 1, "S²": 0.77, "highest_filled_level_eV": -2.52, "dipole_D": 1.7, "next_configuration_eV": 0.38, "starts_tried": 15}, {"distance_Å": 3.25, "screening": -3.45e-05, "electrons": "19 σ, 12 π", "spin": 1, "S²": 0.77, "highest_filled_level_eV": -2.55, "dipole_D": 2.06, "next_configuration_eV": 0.54, "starts_tried": 11}, {"distance_Å": 3.5, "screening": -0.000161, "electrons": "19 σ, 12 π", "spin": 1, "S²": 0.77, "highest_filled_level_eV": -2.58, "dipole_D": 2.29, "next_configuration_eV": 0.68, "starts_tried": 11}]}, "convergence_with_the_basis": [{"distance_Å": 0.25, "r²SCAN_eV": {"double_zeta": 3057.9, "triple_zeta": 3033.4, "quadruple_zeta": 3031.7}, "triple_over_quadruple_in_%": 0.1}, {"distance_Å": 0.6, "r²SCAN_eV": {"double_zeta": 344.3, "triple_zeta": 340.7, "quadruple_zeta": 340.5}, "triple_over_quadruple_in_%": 0.1}, {"distance_Å": 1.3, "r²SCAN_eV": {"double_zeta": 25.51, "triple_zeta": 25.29, "quadruple_zeta": 25.26}, "triple_over_quadruple_in_%": 0.1}, {"distance_Å": 2.0, "r²SCAN_eV": {"double_zeta": 3.668, "triple_zeta": 3.621, "quadruple_zeta": 3.609}, "triple_over_quadruple_in_%": 0.3}], "against_VASP": {"about": "How close VASP's PAW files can come. These are other runs than those above: r²SCAN without spin and with Fermi smearing of 0.3 eV, for the pair and its atoms, so that both codes treat spin and occupations alike. The values are free energies. VASP had its PBE-made files, a cubic box of 11 Å and the stated cutoff. Its error is against PySCF with all electrons, and includes those of its frozen cores, its overlapping spheres, its cutoff and its box, and that of PySCF's basis. The box's reached 3.5% in tests with Cs, at 3 eV. VASP's error is given as a percentage only where the all-electron repulsion is over 3 eV. A null is a run that didn't converge or finish, as VASP's may not where its spheres overlap far.", "values": [{"distance_Å": 0.7, "all_electrons_eV": 213.1, "VASP_eV": {"Mg and K_pv at 400 eV": 76.57, "Mg_pv and K_sv at 500 eV": 267.4, "Mg_sv_GW and K_sv_GW at 900 eV": 272.9}, "error_in_%": {"Mg and K_pv at 400 eV": -64.1, "Mg_pv and K_sv at 500 eV": 25.5, "Mg_sv_GW and K_sv_GW at 900 eV": 28.1}}, {"distance_Å": 0.8, "all_electrons_eV": 143.1, "VASP_eV": {"Mg and K_pv at 400 eV": 53.79, "Mg_pv and K_sv at 500 eV": 182.9, "Mg_sv_GW and K_sv_GW at 900 eV": 178.1}, "error_in_%": {"Mg and K_pv at 400 eV": -62.4, "Mg_pv and K_sv at 500 eV": 27.8, "Mg_sv_GW and K_sv_GW at 900 eV": 24.5}}, {"distance_Å": 0.9, "all_electrons_eV": 101.0, "VASP_eV": {"Mg and K_pv at 400 eV": 39.03, "Mg_pv and K_sv at 500 eV": 130.4, "Mg_sv_GW and K_sv_GW at 900 eV": 117.2}, "error_in_%": {"Mg and K_pv at 400 eV": -61.4, "Mg_pv and K_sv at 500 eV": 29.1, "Mg_sv_GW and K_sv_GW at 900 eV": 16.0}}, {"distance_Å": 1.0, "all_electrons_eV": 72.42, "VASP_eV": {"Mg and K_pv at 400 eV": 29.4, "Mg_pv and K_sv at 500 eV": 91.5, "Mg_sv_GW and K_sv_GW at 900 eV": 77.37}, "error_in_%": {"Mg and K_pv at 400 eV": -59.4, "Mg_pv and K_sv at 500 eV": 26.4, "Mg_sv_GW and K_sv_GW at 900 eV": 6.8}}, {"distance_Å": 1.1, "all_electrons_eV": 51.28, "VASP_eV": {"Mg and K_pv at 400 eV": 22.96, "Mg_pv and K_sv at 500 eV": 61.91, "Mg_sv_GW and K_sv_GW at 900 eV": 52.09}, "error_in_%": {"Mg and K_pv at 400 eV": -55.2, "Mg_pv and K_sv at 500 eV": 20.7, "Mg_sv_GW and K_sv_GW at 900 eV": 1.6}}, {"distance_Å": 1.2, "all_electrons_eV": 35.86, "VASP_eV": {"Mg and K_pv at 400 eV": 18.42, "Mg_pv and K_sv at 500 eV": 41.12, "Mg_sv_GW and K_sv_GW at 900 eV": 35.79}, "error_in_%": {"Mg and K_pv at 400 eV": -48.6, "Mg_pv and K_sv at 500 eV": 14.7, "Mg_sv_GW and K_sv_GW at 900 eV": -0.2}}, {"distance_Å": 1.3, "all_electrons_eV": 25.07, "VASP_eV": {"Mg and K_pv at 400 eV": 14.99, "Mg_pv and K_sv at 500 eV": 27.48, "Mg_sv_GW and K_sv_GW at 900 eV": 24.96}, "error_in_%": {"Mg and K_pv at 400 eV": -40.2, "Mg_pv and K_sv at 500 eV": 9.6, "Mg_sv_GW and K_sv_GW at 900 eV": -0.4}}, {"distance_Å": 1.4, "all_electrons_eV": 17.72, "VASP_eV": {"Mg and K_pv at 400 eV": 12.24, "Mg_pv and K_sv at 500 eV": 18.83, "Mg_sv_GW and K_sv_GW at 900 eV": 17.67}, "error_in_%": {"Mg and K_pv at 400 eV": -30.9, "Mg_pv and K_sv at 500 eV": 6.3, "Mg_sv_GW and K_sv_GW at 900 eV": -0.3}}, {"distance_Å": 1.5, "all_electrons_eV": 12.77, "VASP_eV": {"Mg and K_pv at 400 eV": 9.976, "Mg_pv and K_sv at 500 eV": 13.34, "Mg_sv_GW and K_sv_GW at 900 eV": 12.76}, "error_in_%": {"Mg and K_pv at 400 eV": -21.9, "Mg_pv and K_sv at 500 eV": 4.5, "Mg_sv_GW and K_sv_GW at 900 eV": 0.0}}, {"distance_Å": 1.6, "all_electrons_eV": 9.412, "VASP_eV": {"Mg and K_pv at 400 eV": 8.1, "Mg_pv and K_sv at 500 eV": 9.744, "Mg_sv_GW and K_sv_GW at 900 eV": 9.439}, "error_in_%": {"Mg and K_pv at 400 eV": -13.9, "Mg_pv and K_sv at 500 eV": 3.5, "Mg_sv_GW and K_sv_GW at 900 eV": 0.3}}, {"distance_Å": 1.8, "all_electrons_eV": 5.472, "VASP_eV": {"Mg and K_pv at 400 eV": 5.289, "Mg_pv and K_sv at 500 eV": 5.618, "Mg_sv_GW and K_sv_GW at 900 eV": 5.523}, "error_in_%": {"Mg and K_pv at 400 eV": -3.3, "Mg_pv and K_sv at 500 eV": 2.7, "Mg_sv_GW and K_sv_GW at 900 eV": 0.9}}, {"distance_Å": 2.0, "all_electrons_eV": 3.379, "VASP_eV": {"Mg and K_pv at 400 eV": 3.425, "Mg_pv and K_sv at 500 eV": 3.471, "Mg_sv_GW and K_sv_GW at 900 eV": 3.437}, "error_in_%": {"Mg and K_pv at 400 eV": 1.4, "Mg_pv and K_sv at 500 eV": 2.7, "Mg_sv_GW and K_sv_GW at 900 eV": 1.7}}]}, "run_times": ["a free atom's levels in PySCF, in r²SCAN and then Hartree–Fock, to choose its frozen core, 2 runs (1 atoms): 2 to 3 s each on 16 vCPUs (AMD EPYC).", "all-electron runs of a free atom in PySCF: a search of its configurations in r²SCAN, and then LDA, PBE0, ωB97M-V, Hartree–Fock, MP2 and CCSD(T), 2 runs (1 atoms): 16 to 51 s each on 16 vCPUs (AMD EPYC).", "all-electron runs of the pair at each distance in PySCF: a search of its configurations in r²SCAN, and then LDA, PBE0, ωB97M-V, Hartree–Fock, MP2 and CCSD(T) (2 atoms): 2,822 s on 16 vCPUs (AMD EPYC).", "a search of the pair's configurations, in all-electron Hartree–Fock in PySCF (2 atoms): 177 s on 16 vCPUs (AMD EPYC).", "all-electron r²SCAN single points without spin in PySCF, of the pair and its atoms (2 atoms): 31 s on 16 vCPUs (AMD EPYC)."]}